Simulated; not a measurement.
{"formula": "NbVO4", "space_group": "C222_1", "property": "band gap", "method": {"name": "HSE06, without phonons or spin–orbit coupling", "program": "dft", "known_error": "In our tests on seven magnetic oxides of Ti or V, HSE06's gap was 0.9 to 2.2 eV wider than the measured one."}, "notes": ["HSE06 can hold up moments and open a false gap in a compound that is really a metal, as many with one d electron or a mixed valence are.", "The remaining notes are on the crystal's structure and ground state.", "r²SCAN+U can choose the wrong magnetic order, or give one to a crystal that really has none."], "caution": "The crystal's structure or ground state is in some doubt; see the notes after the results.", "structure": {"cell": {"a": 5.502, "b": 5.526, "c": 9.658}, "sites": [["Nb", "4b", 0, 0.2287, 0.25], ["V", "4a", 0.7386, 0, 0], ["O", "8c", 0.0021, 0.2448, 0.0441], ["O", "8c", 0.2456, 0.5036, 0.7847]], "relaxed_in": "r²SCAN+U (U = 1 eV on V)", "starting_structure": "a calculated one from the Materials Project"}, "values": {"band_gap_eV": 1.11, "gap_type": "direct", "valence_top_at": "Γ", "conduction_bottom_at": "Γ", "least_direct_gap_eV": 1.11, "sizes_of_the_largest_moments_within_atomic_spheres_μB": {"V": 1.54}}, "ground_state": {"method": "r²SCAN+U", "program": "dft", "energy_above_hull_meV_per_atom": 62, "band_gap_eV": 0.12, "magnetic_order": "ferromagnetic"}, "notes_on_the_results": {"notes": ["Both edges belong to the majority spin.", "The remaining notes are on the crystal's structure and ground state.", "The crystal lies 62 meV per atom above another structure of this formula, one from OQMD in space group C2/m."]}, "run_times": {"this_property": ["HSE06 single point with band energies, 2 runs (12 atoms, 64 k-points, spin-polarised): 73 s (bands at 2 k-points) and 90 s (bands at 4 k-points) on 16 vCPUs (AMD EPYC)."]}}